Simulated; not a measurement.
{"formula": "Rb3NpO4(OH)2·3H2O", "space_group": "C2/c", "property": "band gap", "method": {"name": "HSE06, without phonons or spin–orbit coupling, but for the values that name the coupling", "program": "dft", "known_error": "In our three tests on gaps that end in an empty f level, HSE06 without spin–orbit coupling lay 0 to 1.1 eV above the measured optical gap."}, "notes": ["The change that spin–orbit coupling makes to the gap is from HSE06 made self-consistent with it.", "Coordinates of k are in the reciprocal axes of the conventional cell."], "structure": {"cell": {"a": 12.204, "b": 11.001, "c": 7.824, "beta": 92.11}, "sites": [["Rb", "4e", 0, 0.0612, 0.25], ["Rb", "8f", 0.2, 0.4081, 0.4575], ["Np", "4c", 0.25, 0.25, 0], ["O", "4e", 0, 0.5126, 0.25], ["O", "8f", 0.0744, 0.3458, 0.9959], ["O", "8f", 0.0766, 0.1764, 0.5715], ["O", "8f", 0.1872, 0.117, 0.876], ["O", "8f", 0.2211, 0.1745, 0.2079], ["H", "8f", 0.0179, 0.2388, 0.5568], ["H", "8f", 0.0299, 0.4313, 0.842], ["H", "8f", 0.0561, 0.3896, 0.0987], ["H", "8f", 0.1028, 0.1764, 0.6909]], "relaxed_in": "r²SCAN", "starting_structure": "a calculated one from the Materials Project"}, "values": {"band_gap_eV": 3.83, "gap_type": "direct", "valence_top_at": "zone-boundary point k = (0.5, 0.5, −0.5)", "conduction_bottom_at": "zone-boundary point k = (0.5, 0.5, −0.5)", "least_direct_gap_eV": 3.83, "band_gap_with_spin_orbit_eV": 3.41, "least_direct_gap_with_spin_orbit_eV": 3.41}, "ground_state": {"method": "r²SCAN", "program": "dft", "energy_above_hull_meV_per_atom": 0, "band_gap_eV": 1.91, "band_gap_with_spin_orbit_eV": 1.55, "magnetic_order": "none"}, "notes_on_the_results": {"notes": ["The conduction bands are as low at the zone-boundary point k = (1, 0, 0), to within 0.01 eV."]}, "run_times": {"this_property": ["HSE06 single point (42 atoms, 16 k-points): 3.9 min on 16 vCPUs (AMD EPYC).", "HSE06 single point with band energies (42 atoms, 8 k-points, bands at 2 k-points): 2.4 min on 16 vCPUs (AMD EPYC).", "HSE06+SOC single point with band energies (42 atoms, 8 k-points, bands at 2 k-points): 13 min on 32 vCPUs (AMD EPYC).", "Together these used 8.8 vCPU-hours."]}}